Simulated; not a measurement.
{"formula": "TeO2", "space_group": "P4_12_12", "property": "point defect", "of": {"defect": "interstitial O"}, "method": {"name": "HSE06 supercell at one k-point, with the atoms relaxed from where r²SCAN left them after a search in PBEsol, and corrected for its size, with r²SCAN's changes of energy in a larger supercell of 96 atoms", "program": "VASP 6.6.1, with our DFT code for the band gap and the permittivities, and pydefect 0.10.1 for the correction", "known_error": "This sort of defect wasn't checked systematically, but donors' levels deeper than 0.1 eV were 0.3 eV from measured ones on average, and anion vacancies' 0.5 eV; those tests had no larger supercell and no relaxation in the hybrid."}, "notes": ["Charges from 0 to −2 were calculated, in a supercell of 48 atoms whose images lie 9.7 Å apart. There, at one mean-value k-point, away from Γ, VASP relaxed 13 defect structures with PBEsol, and then, with r²SCAN, the best at each charge that the defect held. A relaxation stops, often at its first step in the second functional, once it is predicted to gain under 4 meV more in the first or 8 meV in the second, and that gain is counted. One that runs out of steps may have up to 50 meV left. The size correction (after Kumagai and Oba) uses a static permittivity of 20 to 24 by axis.", "Only the nearest neighbours are listed, so longer bonds may be left out.", "The remaining notes are on the crystal's structure and ground state.", "The gap in r²SCAN is typically 20 to 30% too narrow, by our tests."], "caution": "Some of these results are doubtful; see the notes after them.", "structure": {"cell": {"a": 4.845, "c": 7.704}, "sites": [["Te", "4a", 0.0299, 0.0299, 0], ["O", "8b", 0.1388, 0.262, 0.184]], "relaxed_in": "r²SCAN", "starting_structure": "a measured one from the Crystallography Open Database"}, "values": {"host_band_gap_eV": 4.16, "stable_charges": [0, -2], "further_charges_may_be_stable": true, "transition_levels": [{"charges": "0/-2", "above_valence_band_eV": 1.66, "below_conduction_band_eV": 2.5}]}, "ground_state": {"method": "r²SCAN", "program": "our DFT code", "energy_above_hull_meV_per_atom": 0, "magnetic_order": "none"}, "notes_on_the_results": {"notes": ["VASP then relaxed the perfect cell and four of the defect's structures in HSE06, on the same lattice. The perfect cell's atoms moved by up to 0.02 Å, which gained 0.11 eV, and the defect's structures were given the same moves beforehand. The valence-band top is the perfect cell's highest level, moved by r²SCAN's step from its k-point to the true top, and the gap of 4.2 eV is HSE06's by our DFT code. These values leave out spin–orbit coupling, which narrows the ground state's gap by 0.09 eV.", "With r²SCAN, VASP also relaxed the states that are stable or nearly so in a larger supercell, of 96 atoms whose images lie 12.4 Å apart, and corrected them likewise. That changed their energies by 0.00 eV at 0, +0.02 eV at −1 and −0.33 eV at −2. HSE06 wasn't run in that cell, and its energies at those charges are given the same changes. A still larger cell might move a level by up to as much again, either way.", "As the Fermi level rises through the gap, the defect's charge goes from 0 to −2. (0/−2) lies 1.66 eV above the valence-band top and 2.50 eV below the conduction-band bottom. It takes more than one electron at once (negative U), and there the charge −1 lies 0.69 eV higher. No positive state was found to be stable in the gap.", "Counting from the valence-band top, the study from r²SCAN's energies, in the same gap, has (0/−2) at 1.69 eV.", "At a charge of −2, it has 3 Te at 1.93 to 2.34 Å and 1 O at 2.33 Å, and one O atom has moved 0.9 Å away from it. At a charge of 0, it has 1 Te at 1.77 Å.", "The defect's own relaxation in HSE06 gained 0.03 eV at 0, 0.03 eV at −1 and 0.04 eV at −2.", "No run was made at a positive charge, since the search stops where PBEsol shows no level of the defect's own for more holes, so such a state isn't ruled out.", "HSE06 often makes so wide a gap too narrow, by a few tenths of an eV or, in the widest, by over 2 eV, so levels may lie further from one edge or both than is given, and one just inside the true gap may be missed.", "Another form of this crystal is 1 meV per atom lower, so this one may be unstable to a distortion that this supercell can't hold."]}, "run_times": {"this_property": ["Our DFT code, r²SCAN single point (12 atoms, 75 k-points): 4 s on 4 vCPUs (AMD EPYC).", "Our DFT code, HSE06 single point with band energies (12 atoms, 32 k-points, bands at 2 k-points): 31 s on 16 vCPUs (Intel Xeon).", "Our DFT code, r²SCAN single point with band energies (12 atoms, 108 k-points, bands at 4 k-points): 9 s on 4 vCPUs (Intel Xeon).", "Our DFT code, r²SCAN DFPT Γ-point phonons, permittivity and Born charges with their ground state (12 atoms, 75 k-points, 75-point k-mesh for the density and further k-points of its own for the field's response): 18 s on 16 vCPUs (AMD EPYC).", "pydefect, finite-size charge corrections, 21 runs: 1 to 3 s each on 4 vCPUs (AMD EPYC), summing to 48 s.", "Its runs, timed or not, include those on the perfect crystal, and the semilocal search for the defect's structures."]}}